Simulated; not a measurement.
{"formula": "LuTiO3", "space_group": "Pnma", "property": "dielectric response", "method": {"name": "r²SCAN+U (U = 1.4 eV on Ti) finite displacements for the vibrations and the Born charges, by forces and Berry phases, and HSE06 perturbation theory for the electronic permittivity, at 0 K, in its magnetic order", "program": "dft", "known_error": "In our tests of this method on magnetic insulators in which HSE06 gave a value, most of them with a U, the electronic permittivity was typically 5% from the measured one (12 crystals, whose mean errors reached 10%), and the static one typically 7% (15, many measured at room temperature, whose mean errors reached 21%)."}, "notes": ["Perturbation theory here doesn't take r²SCAN with spin, so the electronic permittivity is HSE06's, on the same structure.", "The indices and the reflectance, at normal incidence, hold well below the gap and above the vibrations, and the polarisability is by Clausius and Mossotti's relation. A single permittivity is a mean over directions, and the single index and the reflectance follow from the mean electronic permittivity. The principal indices are listed lowest first, and the birefringence is their spread.", "Tensors have x along a and y in the plane of a and b, and a Born tensor is that of the atom at its site's listed position, with a row for each direction of the field. An element's sites are numbered in the structure's order.", "The listed frequencies are harmonic, at Γ and transverse, with each degenerate set given once. Stability away from Γ wasn't calculated.", "The remaining notes are on the crystal's structure and ground state.", "r²SCAN+U can choose the wrong magnetic order, or give one to a crystal that really has none.", "A U can give moments to a compound with one d electron that really has none, as it does the metal SrVO₃, and VO₂, whose ions really pair."], "caution": "Some of these results are doubtful; see the notes after them.", "structure": {"cell": {"a": 5.66, "b": 7.578, "c": 5.261}, "sites": [["Lu", "4c", 0.0759, 0.25, 0.4753], ["Ti", "4a", 0, 0, 0], ["O", "4c", 0.4475, 0.25, 0.6358], ["O", "8d", 0.1865, 0.5633, 0.6878]], "relaxed_in": "r²SCAN+U (U = 1.4 eV on Ti)", "starting_structure": "a calculated one from the Open Quantum Materials Database"}, "values": {"static_permittivity": 19.8, "electronic_permittivity": 4.8, "ionic_permittivity": 15.0, "refractive_index": 2.19, "principal_refractive_indices": [2.136, 2.218, 2.221], "birefringence": 0.084, "reflectance_below_the_gap": 0.139, "electronic_polarisability_Å3_per_formula_unit": 7.53, "static_permittivity_tensor": [[16.5, 0, 0], [0, 24.7, 0], [0, 0, 18.3]], "electronic_permittivity_tensor": [[4.92, 0, 0], [0, 4.56, 0], [0, 0, 4.93]], "born_charges_e": [{"site": "Lu", "mean": 3.84, "tensor": [[3.93, 0, 0.18], [0, 3.62, 0], [0.29, 0, 3.98]]}, {"site": "Ti", "mean": 3.7, "tensor": [[3.66, -0.29, -0.5], [-0.38, 3.67, -0.29], [-0.3, 0.04, 3.78]]}, {"site": "O1", "mean": -2.58, "tensor": [[-2.04, 0, -0.63], [0, -3.19, 0], [-0.53, 0, -2.52]]}, {"site": "O2", "mean": -2.48, "tensor": [[-2.77, 0.13, 0.48], [0.14, -2.05, 0.1], [0.55, 0.09, -2.62]]}], "infrared_active_frequencies_cm-1": [101, 115, 132, 179, 198, 206, 263, 304, 306, 311, 326, 343, 345, 351, 379, 390, 418, 442, 473, 507, 516, 524, 532, 556, 564], "permittivity_that_each_adds": [0.21, 0.11, 3.97, 1.89, 0.03, 0.91, 0.28, 0.07, 0.52, 1.23, 0.27, 0.14, 0.01, 0.3, 1.3, 1.06, 0.26, 1.1, 0.43, 0.03, 0.26, 0.34, 0.0, 0.3, 0.0], "other_optical_frequencies_cm-1": [78, 100, 104, 106, 108, 120, 161, 162, 220, 225, 268, 273, 285, 311, 315, 322, 329, 357, 357, 395, 443, 459, 460, 478, 489, 495, 529, 535, 546, 622, 627, 642], "highest_polar_longitudinal_frequency_cm-1": 710}, "ground_state": {"method": "r²SCAN+U", "program": "dft", "energy_above_hull_meV_per_atom": 0, "magnetic_order": "ferromagnetic"}, "notes_on_the_results": {"notes": ["Of the 15.0 that the ions add to the mean permittivity, 3.97 comes from the vibration at 132 cm⁻¹ (kinetic energy 59% O, 24% Lu and 17% Ti), 1.89 from that at 179 cm⁻¹ (39% O, 33% Lu and 28% Ti) and 1.30 from that at 379 cm⁻¹ (58% Ti and 39% O). The lowest vibration that adds 0.1 or more is at 101 cm⁻¹ (85% Lu and 10% Ti), and adds 0.21. The polar vibrations' mean frequency, weighted by what each adds and taken over inverse squares, is 195 cm⁻¹.", "The lowest optical vibration's kinetic energy is 83% Lu and 13% O, and the highest one's 100% O.", "Where the gap without exact exchange is narrow or closed, as it is here, HSE06's electronic permittivity can be far off.", "The structure's symmetry forbids piezoelectricity.", "For comparison, the crystal was relaxed again and calculated wholly in PBEsol, with a U of 4 eV on Ti. Its volume there is 0.1% smaller. That gives a mean electronic permittivity of 5.13 and a static one of 20.7, with the lowest vibration at 76 cm⁻¹. That relaxation, and any run in PBEsol with phonons or Berry phases, count in this record's times, but not in its values."]}, "run_times": {"this_property": ["r²SCAN+U finite-difference Γ-point phonons with their ground state (20 atoms, 96 k-points, spin-polarised): 12 min on 16 vCPUs (AMD EPYC).", "r²SCAN+U single point with Berry-phase polarisation, 12 runs (20 atoms, 245 k-points, spin-polarised): 74 s to 4.9 min each on 16 vCPUs (AMD EPYC), summing to 41 min.", "r²SCAN+U single point with Berry-phase polarisation, 6 runs (20 atoms, 245 k-points, spin-polarised): 26 to 40 s each on one H100 GPU, summing to 3.7 min.", "HSE06 single point (20 atoms, 36 k-points, spin-polarised): 3.0 min on 16 vCPUs (AMD EPYC).", "HSE06 DFPT permittivity and Born charges with their ground state (20 atoms, 36 k-points, 144-point k-mesh for the field's response in a reduced basis, 18-point k-mesh for the exact exchange in that response, spin-polarised): 84 min on 32 vCPUs (AMD EPYC).", "PBEsol+U single point, 5 runs (20 atoms, spin-polarised): from 7 s (24 k-points, light settings) to 88 s (180 k-points) on 4 vCPUs, summing to 2.6 min.", "PBEsol+U search for the lowest filling of the orbitals, 2 runs (20 atoms, 18 k-points, spin-polarised, light settings): 16 s to 2.1 min each on 4 vCPUs (Intel Xeon 6975P-C).", "PBEsol+U relaxation (20 atoms, 54 k-points, spin-polarised, 6 steps): 33 s on 4 vCPUs (AMD EPYC 9R45).", "PBEsol+U single point with band energies, 2 runs (20 atoms, 180 k-points, spin-polarised): 45 s (bands at 74 k-points) and 74 s (bands at 32 k-points) on 4 vCPUs (Intel Xeon).", "PBEsol+U DFPT Γ-point phonons, permittivity and Born charges with their ground state (20 atoms, 72 k-points, 288-point k-mesh for the field's response in a reduced basis, spin-polarised): 21 min on 16 vCPUs (AMD EPYC).", "Together these used 66 vCPU-hours and 3.7 min of an H100."]}}